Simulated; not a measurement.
{"film": "amorphous InGaZnO₄ of low density (5.24 g/cm³)", "defect": "none", "method": "Plane-wave PAW DFT in VASP 6.6.1, with the potentials In_d, Ga_d_GW, Zn, O and H, at 450 eV, in a periodic amorphous cell of about 72 metal atoms, made self-consistent at the one k-point (¼, ¼, ¼). Each run begins with a rough one in PBEsol, which in a charged cell gives a BRMIX warning, as it starts from neutral atoms. Every run is a single point at a structure that r²SCAN relaxed in our DFT code, in a cell that a learned potential had quenched. r²SCAN and LAK are meta-GGAs, and HSE06 is a screened hybrid. A shift is a core electron's binding energy, as XPS sees it, less its element's mean in the perfect cell. An initial-state shift has no hole, and is that of the depth of r²SCAN's 1s level, for the metals too. A shift with the hole comes from the cost in total energy of taking an electron from one atom's O 1s, In 3d, Ga 2p or Zn 2p shell and out of the cell, while the valence electrons relax, without spin, and the atoms and the other core electrons are held. That cost less the 1s level's depth is set against its mean over eight O, or two atoms of that metal, drawn at random from the perfect cell, and the difference is added to the initial-state shift. So a cell's drawn atoms of one element have the same mean shift in every method, and the methods' agreement on the metals is partly by construction. The crystals were relaxed in r²SCAN in VASP, and then run likewise. In, Ga and Zn count as bonded to O within 2.65, 2.35 and 2.5 Å, and to H within 2.45, 2.2 and 2.25, and H to O within 1.3.", "film's_making": "The film is modelled by 8 cubic, periodic and stoichiometric cells of 168 atoms, with no surface and no hydrogen of their own. A learned potential cooled each from a melt, at 10 K/ps from 1,900 to 700 K, in a swollen box that it then released, which left it less dense, with wider voids. r²SCAN relaxed the cells to zero pressure, though a cube keeps a shear stress of about 1 GPa, and aged them: it put a vacancy (neutral, and +2) or a proton at each O, or a hydride beside each metal atom, relaxed, undid that and relaxed again, and kept any form that was over 0.04 eV lower with no O–O or metal–metal bond. A wider search can still find lower ones. A sputtered or ALD film isn't made so, and its structure may differ.", "known_errors": "An initial-state shift can have the wrong sign beside a defect: in our first 450 or so defects, r²SCAN's hole added 0.4 to 1.0 eV at a hydroxyl, and took 0.3 to 1.0 eV from a metal with trapped electrons, 0.2 ± 0.1 from a hydride's metal and 0.1 ± 0.2 from an O beside a vacancy. Beside a charged defect that was alone, with no free carriers, the shifts would be roughly 0.2 eV higher for each positive charge and lower for each negative one, which can be 100% of them, and that isn't added. The few drawn atoms leave the zero of the shifts with a hole unsure by about 0.04 eV, or 8% of a shift of 0.5 eV. In five defects' cells, a cutoff of 600 eV or four k-points moved r²SCAN's shifts by at most 0.01 eV, or 2% of their mean size. Between gases, such shifts were within about 5% of those of PySCF with all electrons, though each metal had only two or three gases. No larger cell was tried, and no second code has repeated a film.", "lab_check": "Against hydroxyls' measured O 1s shifts in eight crystalline hydroxides and oxyhydroxides, r²SCAN's were 14% (0.16 eV) off on average, mostly too small, which passes our bar of 25%. LAK's and HSE06's were 12% off. In amorphous InGaZnO₄, ZnGa₂O₄ and ZnAl₂O₄, seven separations of O 1s from a metal's line, less the same in that metal's own oxide, were 92% (0.23 eV) off in r²SCAN, which misses that bar, though the sources themselves scatter by 0.1 to 0.3 eV. The shifts of metal–metal bonds in GaSe and InSe had the right sign and were 33% too small, but are too few for a test. No shift at a vacancy or a hydride was checked.", "summary_of": "XPS shifts", "density_g/cm³": 5.24, "cells": 8, "the Ga 2p shift of an atom drawn at random, with the hole, in eV": {"values": 16, "mean": {"r²SCAN": -0.04, "LAK": -0.04, "HSE06": -0.04}, "standard_deviation": {"r²SCAN": 0.25, "LAK": 0.25, "HSE06": 0.25}, "least": {"r²SCAN": -0.52, "LAK": -0.53, "HSE06": -0.52}, "most": {"r²SCAN": 0.44, "LAK": 0.45, "HSE06": 0.45}, "mean_by_the_atom's_neighbours,_or_for_a_hydroxyl's_H_by_its_O's": {"4 O (13 values)": {"r²SCAN": -0.01, "LAK": -0.02, "HSE06": -0.01}, "5 O (3 values)": {"r²SCAN": -0.15, "LAK": -0.14, "HSE06": -0.15}}}, "the In 3d shift of an atom drawn at random, with the hole, in eV": {"values": 16, "mean": {"r²SCAN": -0.04, "LAK": -0.04, "HSE06": -0.04}, "standard_deviation": {"r²SCAN": 0.25, "LAK": 0.25, "HSE06": 0.26}, "least": {"r²SCAN": -0.52, "LAK": -0.51, "HSE06": -0.54}, "most": {"r²SCAN": 0.48, "LAK": 0.48, "HSE06": 0.5}, "mean_by_the_atom's_neighbours,_or_for_a_hydroxyl's_H_by_its_O's": {"5 O (7 values)": {"r²SCAN": -0.07, "LAK": -0.07, "HSE06": -0.07}, "6 O (7 values)": {"r²SCAN": -0.06, "LAK": -0.05, "HSE06": -0.06}}}, "the O 1s shift of an atom drawn at random, with the hole, in eV": {"values": 64, "mean": {"r²SCAN": 0.03, "LAK": 0.03, "HSE06": 0.03}, "standard_deviation": {"r²SCAN": 0.41, "LAK": 0.41, "HSE06": 0.42}, "least": {"r²SCAN": -0.76, "LAK": -0.8, "HSE06": -0.81}, "most": {"r²SCAN": 0.83, "LAK": 0.85, "HSE06": 0.85}, "mean_by_the_atom's_neighbours,_or_for_a_hydroxyl's_H_by_its_O's": {"Ga2Zn (6 values)": {"r²SCAN": 0.2, "LAK": 0.2, "HSE06": 0.19}, "Ga3 (3 values)": {"r²SCAN": 0.58, "LAK": 0.59, "HSE06": 0.6}, "GaZn2 (4 values)": {"r²SCAN": -0.05, "LAK": -0.06, "HSE06": -0.07}, "In2Ga (3 values)": {"r²SCAN": -0.07, "LAK": -0.04, "HSE06": -0.04}, "In2Zn2 (7 values)": {"r²SCAN": -0.23, "LAK": -0.24, "HSE06": -0.24}, "InGa2 (6 values)": {"r²SCAN": 0.29, "LAK": 0.31, "HSE06": 0.31}, "InGaZn (13 values)": {"r²SCAN": -0.14, "LAK": -0.14, "HSE06": -0.15}, "InGaZn2 (3 values)": {"r²SCAN": 0.19, "LAK": 0.19, "HSE06": 0.21}}}, "the Zn 2p shift of an atom drawn at random, with the hole, in eV": {"values": 16, "mean": {"r²SCAN": 0.16, "LAK": 0.16, "HSE06": 0.16}, "standard_deviation": {"r²SCAN": 0.37, "LAK": 0.37, "HSE06": 0.38}, "least": {"r²SCAN": -0.48, "LAK": -0.46, "HSE06": -0.49}, "most": {"r²SCAN": 0.82, "LAK": 0.83, "HSE06": 0.85}}, "the binding energy of O 1s less Ga 2p's, less the same in crystalline β-Ga₂O₃, in eV": {"values": 8, "mean": {"r²SCAN": -0.23, "LAK": -0.2, "HSE06": -0.23}, "standard_deviation": {"r²SCAN": 0.05, "LAK": 0.05, "HSE06": 0.06}, "least": {"r²SCAN": -0.27, "LAK": -0.26, "HSE06": -0.31}, "most": {"r²SCAN": -0.14, "LAK": -0.1, "HSE06": -0.13}}, "the binding energy of O 1s less In 3d's, less the same in crystalline In₂O₃, in eV": {"values": 8, "mean": {"r²SCAN": 0.16, "LAK": 0.16, "HSE06": 0.13}, "standard_deviation": {"r²SCAN": 0.09, "LAK": 0.11, "HSE06": 0.11}, "least": {"r²SCAN": 0.03, "LAK": 0.01, "HSE06": -0.02}, "most": {"r²SCAN": 0.29, "LAK": 0.32, "HSE06": 0.28}}, "the binding energy of O 1s less Zn 2p's, less the same in crystalline ZnO, in eV": {"values": 8, "mean": {"r²SCAN": -0.31, "LAK": -0.28, "HSE06": -0.28}, "standard_deviation": {"r²SCAN": 0.1, "LAK": 0.11, "HSE06": 0.1}, "least": {"r²SCAN": -0.4, "LAK": -0.39, "HSE06": -0.4}, "most": {"r²SCAN": -0.12, "LAK": -0.07, "HSE06": -0.1}}}